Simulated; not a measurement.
{"formula": "Rb3LiU3Se8", "space_group": "R-3m", "property": "relaxed structure and formation energy", "method": {"name": "r²SCAN+rVV10", "program": "dft", "known_error": "On compounds of Pa to Cm in our tests, with or without rVV10, it missed over 50 measured formation enthalpies by 0.07 to 0.08 eV per atom and 147 volumes by 2.2% on average. Its competing phases and elements may have used any of our builds. Put on one zero, their energies agreed within 0.13 meV per atom in nine of ten, but about one magnetic run in fifty ended in another state."}, "notes": ["A learned potential took the relaxation's first steps, and DFT finished it. No distortion of lower symmetry was looked for, except any that an order of spins or orbitals brings, so the crystal may be unstable against one.", "The values with spin–orbit coupling rest on a further run, with no atom moved and the spins started along c. All the others leave it out. With Pa to Cm we haven't tested the coupling's effect on the formation energy against measurement, and it can differ much between functionals and between programs.", "The hull is built from a list of measured and predicted phases of these elements, in the same method. Most of those were relaxed by a learned potential and then loosely by DFT, which in a few left the potential's cell as it was.", "In our tests the cohesive energies of Th to Cm missed by up to 1 eV per atom.", "A label such as Se1 counts that element's sites, in the structure's order.", "The formation energy is relative to bcc Rb, bcc Li, α-U and trigonal Se.", "Our list of phases has no other structure of this formula, so none was compared.", "A partly filled 5f shell has several states in r²SCAN, and a calculation can end in one that is up to 0.1 eV per atom above the lowest, with another gap and another ranking of the magnetic orders.", "The moments on uranium are the spins alone, without the orbital moment, which opposes the spin and is usually as large or larger. The real moments on uranium, and their order, may be quite different, or they may vanish.", "Uranium has no stable isotope, so this crystal is radioactive.", "r²SCAN+rVV10 can choose the wrong magnetic order, or give one to a crystal that really has none."], "caution": "Some of these results are doubtful; see the notes after them.", "values": {"formation_energy_eV_per_atom": -1.537, "energy_above_hull_meV_per_atom": 34, "cohesive_energy_eV_per_atom": 4.45, "band_gap_eV": 0.5, "gap_is_direct": false, "least_direct_gap_eV": 0.61, "density_g_per_cm3": 5.57, "volume_Å3_per_atom": 31.96, "magnetic_order": "ferromagnetic", "kind_of_order_is_decided_in_this_method": false, "net_moment_μB_per_formula_unit": 6.0, "formation_energy_with_spin_orbit_eV_per_atom": -1.54, "band_gap_with_spin_orbit_eV": 0.41, "dimensions_of_bonding": 3, "is_polar": false, "nearest_neighbours_Å": {"U–Se": 2.82, "Li–Se": 2.92, "Rb–Se": 3.38}, "neighbours": {"Rb": "6 Se (2 at 3.38 and 4 at 3.46 Å) [RbSe₆ octahedron, angles 75 to 105°]", "Li": "6 Se at 2.92 Å [LiSe₆ octahedron, angles 84 to 96°]", "U": "6 Se (4 at 2.82 and 2 at 2.89 Å) [USe₆ octahedron, angles 86 to 94°]", "Se1": "3 U at 2.89 Å and 3 Rb at 3.38 Å", "Se2": "2 U at 2.82 Å, 1 Li at 2.92 Å and 2 Rb at 3.46 Å"}, "lowest_mixture_of_other_formulas": [{"formula": "Rb2U2Se5", "space_group": "Cmce", "share_of_atoms": 0.6, "formation_energy_eV_per_atom": -1.573, "structure_is_from": "Alexandria"}, {"formula": "RbLiUSe3", "space_group": "Cmcm", "share_of_atoms": 0.4, "formation_energy_eV_per_atom": -1.569, "structure_is_from": "OQMD"}], "energy_above_that_mixture_meV_per_atom": 34}, "structure": {"cell": {"a": 8.366, "c": 23.725}, "sites": [["Rb", "9d", 0.5, 0, 0.5], ["Li", "3a", 0, 0, 0], ["U", "9e", 0.5, 0, 0], ["Se", "6c", 0, 0, 0.2664], ["Se", "18h", 0.1608, 0.8392, 0.6028]], "relaxed_in": "r²SCAN+rVV10", "before_relaxation": {"source": "a calculated one from the Alexandria database", "space_group": "R-3m", "cell": {"a": 8.378, "c": 24.201}, "sites": [["Rb", "9d", 0.5, 0, 0.5], ["Li", "3a", 0, 0, 0], ["U", "9e", 0.5, 0, 0], ["Se", "6c", 0, 0, 0.2674], ["Se", "18h", 0.161, 0.839, 0.6041]]}}, "notes_on_the_results": {"notes": ["Another state ties with parallel spins, which are shown by convention.", "Through its 6 Se, Li shares edges with 6 U. Through its 6 Se, U shares edges with 2 Li and 4 U. That count leaves out Rb.", "The magnetic order is undecided, since the lowest states are too close to rank with confidence.", "The band gap is indirect, from Γ to a point near k = (0.32, 0.32, 0). Both edges of the gap belong to the majority spin. The least direct gap within one spin lies at the zone-boundary point k = (0, 0.5, 1). r²SCAN puts the filled 5f levels of uranium too high and the empty ones too low, so the real gap may be much wider than r²SCAN's. Here k is in the reciprocal axes of the conventional cell.", "Spin–orbit coupling changes the gap by at most a third, and on average narrows the direct gaps by under a third of the least one, so the bands are taken not to be inverted by it."]}, "run_times": {"relaxation_and_ground_state": ["The learned potential PET-OMat, first guess at the structure, which DFT may not use (15 atoms): 7 s on 4 vCPUs (AMD EPYC).", "r²SCAN+rVV10 single point, 2 runs (15 atoms): 10 s (50 k-points, light settings) and 35 s (25 k-points, spin-polarised) on 4 vCPUs.", "r²SCAN+rVV10 single point, 11 runs (spin-polarised): from 6 s (15 atoms, 50 k-points, light settings) to 1.9 min (60 atoms, 16 k-points, light settings) on 16 vCPUs, summing to 4.6 min.", "r²SCAN+rVV10 relaxation (15 atoms, 50 k-points, spin-polarised, 6 steps): 4.8 min on 16 vCPUs (Intel Xeon).", "r²SCAN+rVV10 single point with band energies, 4 runs (15 atoms, spin-polarised): from 11 s (98 k-points, bands at 8 k-points) to 19 s (98 k-points, bands at 51 k-points) on 16 vCPUs, summing to 61 s.", "r²SCAN+rVV10+SOC single point with band energies, 2 runs (15 atoms, 3×3×3 k-mesh): 18 s (with a search for the band edges over many further k-points) and 20 s (bands at 15 k-points) on 16 vCPUs (AMD EPYC).", "Together these used 3.0 vCPU-hours."]}}